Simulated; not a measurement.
{"formula": "Ba3Lu4O9", "space_group": "R32", "property": "point defect", "of": {"defect": "Zr on Lu's site", "site_is_one_of": [["Lu", "6c", 0, 0, 0.157], ["Lu", "6c", 0, 0, 0.2819]]}, "method": {"name": "HSE06 supercell at one k-point, with the atoms held where r²SCAN left them after a search in PBEsol, and corrected for its size", "program": "VASP 6.6.1, with our DFT code for the band gap and the permittivities, and pydefect 0.10.1 for the correction", "known_error": "Twenty donors' levels were 0.13 eV from measured ones on average, but the eight deeper than 0.1 eV were 0.3 off and the worst 1.2."}, "notes": ["Charges from +1 to −1 were calculated, in a supercell of 64 atoms whose images lie 10.8 Å apart. There, at one mean-value k-point, away from Γ, VASP relaxed nine defect structures with PBEsol, and then, with r²SCAN, the best at each charge that the defect held. A relaxation stops, often at its first step in the second functional, once it is predicted to gain under 4 meV more in the first or 8 meV in the second, and that gain is counted. One that runs out of steps may have up to 50 meV left. The size correction (after Kumagai and Oba) uses a static permittivity of 21 to 58 by axis.", "Only the nearest neighbours are listed, so longer bonds may be left out.", "The remaining notes are on the crystal's structure and ground state.", "The gap in r²SCAN is typically 20 to 30% too narrow, by our tests."], "caution": "Some of these results are doubtful; see the notes after them.", "values": {"host_band_gap_eV": 4.7, "stable_charges": [1, 0], "transition_levels": [{"charges": "+1/0", "above_valence_band_eV": 4.24, "below_conduction_band_eV": 0.46}]}, "structure": {"cell": {"a": 5.999, "c": 24.889}, "sites": [["Ba", "3a", 0, 0, 0], ["Ba", "6c", 0, 0, 0.4183], ["Lu", "6c", 0, 0, 0.157], ["Lu", "6c", 0, 0, 0.2819], ["O", "9d", 0.5498, 0, 0], ["O", "18f", 0.0121, 0.4611, 0.4436]], "relaxed_in": "r²SCAN", "starting_structure": "a calculated one from the Open Quantum Materials Database"}, "ground_state": {"method": "r²SCAN", "program": "our DFT code", "energy_above_hull_meV_per_atom": 8, "magnetic_order": "none"}, "notes_on_the_results": {"notes": ["The perfect crystal gains by a distortion that a defect or a carrier set off in another calculation, so it is probably unstable at 0 K, and these numbers are for the undistorted form.", "VASP then ran HSE06 on two of the defect's structures and on the perfect cell, with the atoms held. Those are the states that were stable in r²SCAN or might become so, and the hybrid hasn't tested any other charge. The valence-band top is the perfect cell's highest level, moved by r²SCAN's step from its k-point to the true top, and the gap of 4.7 eV is HSE06's by our DFT code.", "As the Fermi level rises through the gap, the defect's charge goes from +1 to 0. (+1/0) lies 4.24 eV above the valence-band top and 0.46 eV below the conduction-band bottom. No negative state was found to be stable in the gap.", "Counting from the valence-band top, the study from r²SCAN's energies, in the same gap, has (+1/0) at 4.21 eV.", "At a charge of +1, it has 6 O at 2.08 to 2.15 Å, where Lu had 6 O at 2.17 to 2.24 Å. At a charge of 0, with one unpaired electron and 56% of the atoms' spin on two Ba, it has 6 O at 2.08 to 2.15 Å, where Lu had 6 O at 2.17 to 2.24 Å.", "It didn't settle on every site, so a lower one may have been missed. Where Zr has a partly filled d or f shell, its levels are less sure, since its structures and spins are r²SCAN's, and a hybrid too can misplace such a shell. Not every starting structure settled in the search for a distortion that traps an electron at a charge of +1, so a lower state at a charge of 0 may have been missed. At a charge of −1 the extra electrons spread widely from each of the search's usual starting structures that settled in PBEsol, whose conduction band lies too low. So four distorted starting structures were relaxed again at a k-point where that band lies 0.05 eV higher. None gave a settled structure with those electrons localised in the gap. A DX centre isn't ruled out.", "HSE06 often makes so wide a gap too narrow, by a few tenths of an eV or, in the widest, by over 2 eV, so levels may lie further from one edge or both than is given, and one just inside the true gap may be missed.", "The remaining notes are on the crystal's structure and ground state.", "The crystal lies 8 meV per atom above another structure of this formula, one from the Materials Project in space group R3."]}, "run_times": {"this_property": ["Our DFT code, r²SCAN single point (16 atoms, 49 k-points): 8 s on 4 vCPUs (AMD EPYC).", "Our DFT code, HSE06 single point with band energies (16 atoms, 25 k-points, bands at 4 k-points): 2.3 min on 16 vCPUs (Intel Xeon).", "Our DFT code, r²SCAN single point with band energies (16 atoms, 108 k-points, bands at 4 k-points): 12 s on 4 vCPUs (AMD EPYC).", "Our DFT code, r²SCAN DFPT Γ-point phonons, permittivity and Born charges with their ground state (16 atoms, 49 k-points, further k-points of its own for the field's response): 56 s on 16 vCPUs (AMD EPYC).", "pydefect, finite-size charge corrections, 12 runs: 2 to 3 s each on 4 vCPUs, summing to 33 s.", "Its runs, timed or not, include those on the perfect crystal, and the semilocal search for the defect's structures."]}}